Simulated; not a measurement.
{"material": "VIr on 6H-SiC(0001)", "family": "contacts to silicon carbide", "design": {"semiconductor": "6H-SiC", "face": "(0001)", "contact": "VIr"}, "name": "VIr on 6H-SiC(0001)", "semiconductor": "6H-SiC", "semiconductor_face": "(0001)", "contact": "VIr", "contact_structure": "relaxed from COD 2310206", "contact_space_group": "Cmmm", "spin": "none, so any magnetic order is left out", "terminating_element": null, "segregated_element": null, "method": "Periodic cells of alternating semiconductor and contact, each with two interfaces and its own orientation of the contact, which takes the strain. The learned potential PET-MAD chose each cell's endings and arrangement. Our DFT code then relaxed all but the semiconductor's middle in r²SCAN (PAW, 480 eV). A barrier joins r²SCAN's Fermi level to the bulk's HSE06 band edges through the electrostatic potential in that middle, with spin–orbit coupling in the valence edge. It is the named face's, and the interface energy is the mean of that face's and the opposite one's. The interface energy is against the bulk semiconductor and the strained contact, whose strain energy is the learned potential's, at the chemical potentials given, which are in the middle of any range that is left free, and against the pure element for any added atoms. That with no reservoir has each cell at the potentials that favour it least, of those that the two crystals allow. A relaxation has settled once its forces are under 0.12 eV/Å and the next step promises under 0.03 eV, or once they are under 0.35 eV/Å and two steps have gained under 0.03 eV.", "check_against_measurements": {"summary": "This method failed its comparison with measurements on such contacts. Against 8 published barriers of cleanly laid or reacted contacts on bare 6H-SiC, it was 0.39 eV off (root mean square), and 0.18 eV too high on average. Seven more, on oxygen-covered 3C-SiC, were 0.71 eV too low. Over all 15, the difference between two contacts was 0.51 eV off, which is worse than the 0.41 eV of predicting none, and had the right sign in only 12 of 23 pairs that differ by 0.2 eV or more. Most compounds, and interface energies, are unchecked. The calculated gaps are 0.11 to 0.14 eV under the measured ones in Hara's thesis (Kyoto University). So these values are this method's, and aren't known to be a real contact's.", "properties": {}}, "notes": ["with one cell, the barrier is that of the arrangement found, and another search could give a different one", "on this polar face the barrier is rough, as the potential's slope in the semiconductor's middle is followed in a straight line to the face", "every interface is clean and at 0 K; the search lets the outer 3 to 4 Å of each crystal mix, which for a reactive metal can take up most or all of the contact, as that may be only 11 Å thick", "the search is short and can miss the lowest arrangement, and the barriers have no image lowering or band bending", "the k-mesh is shifted to leave out the zone's centre, so states at a band's very edge aren't sampled; a negative barrier means that the Fermi level lies in the band, and its size is rough", "VASP supplied the band edges' small steps from the k-mesh to the true extrema, and the spin–orbit shift", "the search could add or remove outer atoms, so the element that meets the contact needn't be the one that usually ends this face"], "electron_barrier_eV": 0.95, "hole_barrier_eV": 1.96, "hse06_band_gap_eV": 2.91, "interface_energy_J_per_m2": 1.07, "interface_energy_with_no_reservoir_J_per_m2": 2.04, "values_are": "means over the cells", "cells_without_a_result": 0, "barrier_standard_error_eV": 0.27, "barrier_standard_error_is": "from the 0.27 eV by which such a contact's cells usually scatter", "chemical_potentials_against_the_elements_eV": {"Si": -0.36, "C": -0.36, "V": -0.61, "Ir": -0.61}, "cells": [{"contact_face": "(110)", "contact_strains_percent": [4.4, -5.2], "area_angstrom2": 24.6, "formula": "C24Ir14Si29V12", "electron_barrier_eV": 0.95, "hole_barrier_eV": 1.96, "interface_energy_J_per_m2": 1.07, "rough_electron_barrier_at_the_opposite_face_eV": 1.22, "k_mesh": [6, 6, 1], "largest_force_eV_per_angstrom": 0.116, "relaxation_settled": true, "thickest_mixed_layer_angstrom": 0.9, "contact_atoms": 26, "contact_atoms_over_3.6_angstrom_from_the_semiconductors": 12, "structure_from_the_learned_potential": {"lattice_angstrom": [[0.0, 5.329, 0.0], [-4.615, -2.664, 0.0], [2.206, 1.393, 37.608]], "species": ["Ir", "Ir", "V", "V", "Si", "V", "Ir", "Ir", "Si", "Si", "Si", "C", "C", "C", "Si", "Si", "Si", "C", "C", "C", "Si", "Si", "Si", "C", "C", "C", "Si", "Si", "Si", "C", "C", "C", "Si", "Si", "Si", "C", "C", "C", "Si", "Si", "Si", "C", "C", "C", "Si", "Si", "Si", "C", "C", "C", "Si", "Si", "Si", "C", "C", "C", "Si", "Si", "Si", "V", "Si", "Ir", "Ir", "Ir", "Ir", "V", "V", "V", "V", "Ir", "Ir", "Ir", "Ir", "V", "V", "V", "V", "Ir", "Ir"], "cartesian_positions_angstrom": [[-1.908, 0.681, -14.188], [-4.26, -0.66, -14.225], [-1.833, 3.364, -13.613], [-4.168, 2.087, -13.61], [-3.131, -0.03, -12.246], [-1.008, 1.191, -11.816], [-0.339, 3.804, -11.253], [-3.024, 3.13, -11.252], [-4.375, -0.753, -9.775], [-1.819, -0.64, -9.718], [-3.004, 1.408, -9.717], [-4.606, -0.883, -7.884], [-1.557, -0.876, -7.857], [-3.076, 1.754, -7.856], [-1.54, 2.664, -7.265], [-4.616, 2.663, -7.264], [-3.083, -0.003, -7.185], [-3.081, -0.002, -5.32], [-0.001, 0.002, -5.362], [-1.538, 2.663, -5.363], [-0.006, 1.773, -4.714], [-1.535, 4.438, -4.717], [-3.077, 1.781, -4.717], [0.0, 1.776, -2.831], [-1.538, 4.441, -2.831], [-3.077, 1.776, -2.831], [-1.538, 0.888, -2.204], [-3.077, -1.776, -2.204], [0.0, 3.553, -2.204], [-1.538, 0.888, -0.317], [-3.077, -1.776, -0.317], [0.0, 3.553, -0.317], [-3.077, 0.0, 0.314], [0.0, 0.0, 0.314], [-1.538, 2.664, 0.314], [-3.077, 0.0, 2.206], [0.0, 0.0, 2.206], [-1.538, 2.664, 2.206], [-1.538, 0.888, 2.831], [-3.077, -1.776, 2.831], [0.0, 3.553, 2.831], [-1.538, 0.885, 4.722], [-3.08, -1.774, 4.722], [0.003, 3.555, 4.722], [-0.008, 1.781, 5.346], [-1.538, 4.433, 5.346], [-3.069, 1.781, 5.347], [-1.538, 4.427, 7.239], [-0.013, 1.784, 7.24], [-3.063, 1.785, 7.242], [-3.077, -0.002, 7.836], [-0.003, 5.331, 7.838], [-1.533, 2.669, 7.915], [-3.075, 0.002, 9.697], [-4.613, -2.662, 9.7], [-1.523, 2.676, 9.906], [-3.122, 1.75, 10.339], [-4.526, -0.94, 10.434], [-1.541, -0.784, 10.433], [-1.671, 2.577, 12.312], [-3.884, 1.31, 12.679], [-1.468, -0.196, 12.787], [-3.986, -1.159, 12.795], [-2.728, 2.034, 14.627], [-0.43, 3.311, 14.75], [-2.707, -0.663, 15.023], [-0.396, 0.657, 15.02], [-1.21, 2.022, 16.857], [-3.512, 0.704, 16.856], [-1.198, -0.635, 17.181], [-3.493, -1.984, 17.172], [-0.05, 2.698, 19.079], [-2.356, 1.364, 19.096], [-2.333, -1.336, 19.43], [-0.028, 0.0, 19.429], [-0.86, 1.41, 21.213], [-3.175, 0.082, 21.204], [-0.831, -1.27, 21.63], [-3.154, -2.574, 21.627]]}, "structure_relaxed_in_r2scan": {"lattice_angstrom": [[0.0, 5.329, 0.0], [-4.615, -2.664, 0.0], [2.213, 1.358, 37.505]], "species": ["Ir", "Ir", "V", "V", "Si", "V", "Ir", "Ir", "Si", "Si", "Si", "C", "C", "C", "Si", "Si", "Si", "C", "C", "C", "Si", "Si", "Si", "C", "C", "C", "Si", "Si", "Si", "C", "C", "C", "Si", "Si", "Si", "C", "C", "C", "Si", "Si", "Si", "C", "C", "C", "Si", "Si", "Si", "C", "C", "C", "Si", "Si", "Si", "C", "C", "C", "Si", "Si", "Si", "V", "Si", "Ir", "Ir", "Ir", "Ir", "V", "V", "V", "V", "Ir", "Ir", "Ir", "Ir", "V", "V", "V", "V", "Ir", "Ir"], "cartesian_positions_angstrom": [[-1.861, 0.705, -14.11], [-4.267, -0.557, -14.182], [-1.854, 3.386, -13.623], [-4.16, 2.085, -13.604], [-3.073, -0.018, -12.195], [-1.056, 1.175, -11.644], [-0.395, 3.74, -11.281], [-3.103, 3.107, -11.279], [-4.348, -0.744, -9.735], [-1.836, -0.665, -9.738], [-3.033, 1.397, -9.735], [-4.6, -0.884, -7.863], [-1.552, -0.876, -7.871], [-3.071, 1.751, -7.87], [-1.537, 2.664, -7.271], [-4.612, 2.66, -7.269], [-3.075, -0.003, -7.185], [-3.075, -0.001, -5.315], [0.003, -0.002, -5.36], [-1.537, 2.665, -5.361], [-0.003, 1.772, -4.72], [-1.532, 4.437, -4.72], [-3.075, 1.781, -4.72], [0.0, 1.776, -2.831], [-1.538, 4.441, -2.831], [-3.077, 1.776, -2.831], [-1.538, 0.888, -2.204], [-3.077, -1.776, -2.204], [0.0, 3.553, -2.204], [-1.538, 0.888, -0.317], [-3.077, -1.776, -0.317], [0.0, 3.553, -0.317], [-3.077, 0.0, 0.314], [0.0, 0.0, 0.314], [-1.538, 2.664, 0.314], [-3.077, 0.0, 2.206], [0.0, 0.0, 2.206], [-1.538, 2.664, 2.206], [-1.538, 0.888, 2.831], [-3.077, -1.776, 2.831], [0.0, 3.553, 2.831], [-1.543, 0.884, 4.721], [-3.084, -1.776, 4.721], [-0.001, 3.553, 4.722], [-0.013, 1.779, 5.347], [-1.544, 4.431, 5.347], [-3.074, 1.78, 5.348], [-1.549, 4.426, 7.239], [-0.022, 1.78, 7.24], [-3.074, 1.782, 7.239], [-3.089, -0.003, 7.844], [-0.012, 5.326, 7.844], [-1.545, 2.665, 7.919], [-3.094, 0.003, 9.698], [-4.626, -2.671, 9.7], [-1.539, 2.672, 9.928], [-3.145, 1.742, 10.353], [-4.529, -0.956, 10.452], [-1.562, -0.768, 10.451], [-1.666, 2.609, 12.285], [-3.866, 1.316, 12.698], [-1.452, -0.209, 12.795], [-3.981, -1.147, 12.784], [-2.694, 2.058, 14.623], [-0.405, 3.318, 14.735], [-2.672, -0.657, 15.029], [-0.374, 0.68, 15.026], [-1.164, 2.02, 16.834], [-3.473, 0.698, 16.819], [-1.17, -0.63, 17.154], [-3.464, -1.988, 17.15], [-0.028, 2.719, 19.052], [-2.333, 1.382, 19.07], [-2.319, -1.308, 19.402], [-0.016, 0.025, 19.411], [-0.817, 1.412, 21.181], [-3.129, 0.079, 21.154], [-0.793, -1.288, 21.602], [-3.132, -2.566, 21.574]]}}], "notes_on_the_results": {"notes": ["the search could add or remove atoms at the chemical potentials given, as if from a reservoir, and the interface energy includes what that gained; had the two crystals been their only source, with pure elements left over, the same cells would give 2.04 J/m², or less if those elements reacted in turn"]}, "run_times": ["structure search with the learned potential PET-MAD, 3 runs (79 to 205 atoms): 398 to 1,432 s each on 16 vCPUs (AMD EPYC).", "r²SCAN relaxation in our DFT code (79 atoms): 118 s on 16 vCPUs (AMD EPYC).", "r²SCAN single point in our DFT code (79 atoms): 251 s on 16 vCPUs (AMD EPYC)."]}